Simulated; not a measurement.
{"formula": "Ni2ZrSn", "space_group": "Fm-3m", "property": "sound speeds, the Debye temperature, and rough estimates of the thermal conductivity", "method": {"name": "Christoffel's equation for sound, starting from the crystal as relaxed in vdW-DF3-opt2", "program": "VASP 6.6.1", "run_in": "vdW-DF3-opt2", "by_quantity": ["Debye temperature, longitudinal speed of sound, transverse speed of sound: vdW-DF3-opt2, from the elastic constants"], "in_general": "The elastic constants, from strained cells in the ground state's own method, give the speeds and the Debye temperature. Cahill's model gives the conductivity of a glass, and Slack's formula a rough one for the crystal, with no scattering calculated and the anharmonicity guessed from Poisson's ratio. In our test on 51 measured crystals, with r²SCAN's elastic constants, Slack's was typically off by a factor of 2.6, either way. The ground state's own program gives the stresses. Our own scripts fit the elastic constants to them, and apply the published formulas."}, "values": {"longitudinal_sound_speed_of_a_polycrystal_in_km/s": 5.01, "shear_sound_speed_of_a_polycrystal_in_km/s": 2.35, "Debye_mean_of_the_sound_speeds_in_km/s": 2.61, "highest_sound_speed_in_any_direction_in_km/s": 5.36, "lowest_sound_speed_in_any_direction_in_km/s": 1.75, "acoustic_impedance_of_a_polycrystal_in_MRayl": 44.2, "Debye_temperature_from_the_elastic_constants_in_K": 312, "least_lattice_thermal_conductivity_at_300_K_by_Cahill's_model_in_W/(m_K)": 0.79, "lattice_thermal_conductivity_at_300_K_by_Slack's_formula_in_W/(m_K)": null}, "structure": {"cell": {"a": 6.269}, "sites": [["Ni", "8c", 0.25, 0.25, 0.25], ["Zr", "4a", 0, 0, 0], ["Sn", "4b", 0.5, 0.5, 0.5]], "relaxed_in": "vdW-DF3-opt2", "starting_structure": "a measured one from the Crystallography Open Database"}, "notes_on_the_results": {"notes": ["Sound, from the elastic constants by VASP's vdW-DF3-opt2: in a polycrystal 5.01 km/s lengthwise and 2.35 in shear, from a bulk modulus of 157 GPa, a shear modulus of 48.8 GPa and a density of 8.82 g/cm³. Its acoustic impedance is 44.2 MRayl.", "The three waves' speeds in km/s are 4.67, 2.86 and 2.86 along a. Over all directions they range from 1.75 to 5.36.", "Debye temperature: 312 K, from a mean speed of 2.61 km/s, which is over the single crystal's directions and weights the slowest waves most.", "Cahill's model gives 0.79 W/(m K) at 300 K for the conductivity that its lattice would have as a glass, which is roughly the least that it could have.", "In vdW-DF3-opt2 it is a metal, whose electrons carry and scatter heat, so Slack's estimate is left out."]}, "run_times": {"this_calculation": ["The learned potential PET-OMat, finite-difference Hessian to precondition DFT's relaxation, 2 runs (4 atoms): 9 to 10 s each on 4 vCPUs (Intel Xeon).", "VASP, vdW-DF3-opt2 relaxation in a fixed cell for the elastic constants, 2 runs (4 atoms, 17×17×17 k-mesh, 2 steps): 9.8 to 10 min each on 16 vCPUs (AMD EPYC).", "Together these used 5.4 vCPU-hours."]}}